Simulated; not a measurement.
{"formula": "Ta5Nb2", "space_group": "I4/mmm", "property": "orbital make-up of the electronic states", "method": {"name": "r²SCAN, with Löwdin's projections of the states", "program": "our DFT code", "known_error": "In our tests on 61 crystals, our DFT code and VASP agreed within 0.05 eV on a centre and 1 point on a share nine times in ten, but another choice of orbitals often changes a share by 10 to 60% of itself, and typically moves a centre by 0.1 eV, or by 0.3 for an early metal's d and 0.7 for a metal's p."}, "notes": ["Our DFT code projects the states on free atoms' orbitals, made orthogonal by Löwdin's method, and our own script averages over energy, so counts and shares are approximate.", "A shell's centre is the mean energy of the middle 80% of its filled states, over all its element's atoms, and its marks are the means around their 10% and 90% points. Its count includes its share of the bonds, so a formally empty shell has one too.", "Energies are from the Fermi level, and states are counted down to −17 eV. A shell may have gaps between its marks, so its centre is a mean and needn't be a level. Weight in a distant band can pull a mark far out, and the centre too.", "Densities of states are of both spins, and are converged to about 5%, except beside narrow peaks and in dips. Those at the Fermi level are averaged over about 0.1 eV, so beside a steep edge they take in its tail.", "The rest of the states lies in shells that aren't named, such as most elements' outer s, or in no orbital, as between the atoms. Most metals' empty p shells aren't projected on, so their neighbours' counts and shares take in part of that weight.", "These states are calculated without spin–orbit coupling, which would split Ta 5d."], "values": {"filled_shells": {"Ta 5d": {"electrons_per_atom": 4.0, "centre_eV": -1.71, "lower_mark_eV": -3.7, "upper_mark_eV": -0.3}, "Nb 4d": {"electrons_per_atom": 4.3, "centre_eV": -1.66, "lower_mark_eV": -3.5, "upper_mark_eV": -0.3}}, "states_at_the_fermi_level_per_eV_per_atom": 1.29, "mean_states_per_eV_per_atom_in_ranges_from_the_fermi_level": {"−1.5 to 0 eV": 1.54, "−0.3 to 0 eV": 1.56, "0 to 0.3 eV": 1.12, "0 to 1.5 eV": 0.62}, "shares_at_the_fermi_level_percent": {"Ta 5d": 60, "Nb 4d": 25, "the rest": 16}, "states_at_the_fermi_level_per_eV_per_atom_of_its_element": {"Ta 5d": 1.08, "Nb 4d": 1.12}}, "structure": {"cell": {"a": 3.306, "c": 23.092}, "sites": [["Ta", "2a", 0, 0, 0], ["Ta", "4e", 0, 0, 0.1432], ["Ta", "4e", 0, 0, 0.4286], ["Nb", "4e", 0, 0, 0.2853]], "relaxed_in": "r²SCAN", "starting_structure": "a calculated one from the Alexandria database"}, "ground_state": {"method": "r²SCAN", "program": "our DFT code", "energy_above_hull_meV_per_atom": 6, "magnetic_order": "none"}, "notes_on_the_results": {"notes": ["Within 1.5 eV of the Fermi level the density of states, per eV and atom and averaged over about 0.1 eV, is highest (2.19) at −1.45 eV. It stays above half of that from −1.68 to +0.18 eV. Within 1.5 eV of the Fermi level it is lowest (0.29) at the upper end of that range."]}, "run_times": {"this_property": ["Our DFT code, r²SCAN single point with density of states (7 atoms, 11×11×11 k-mesh, 20×20×20 k-mesh for the density of states): 20 s on 16 vCPUs (Intel Xeon)."]}}